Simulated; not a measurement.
{"title": "Cl₂ breaking its Cl–Cl bond, on bare β-Si₃N₄(10-10)", "sort": "an etchant's dissociation", "process": "chemical etching, by neutral molecules or atoms in a vacuum, with no ions, light or solvent", "equation": "the surface + Cl₂(g) → Cl (on 1 N) + Cl (on 1 Si), with the surface's N44–Si80 parted", "notation": "A star marks an atom that is bound to the rest of the solid, a dot a dangling bond, and (g) one molecule or atom in the gas.", "surface": "bare β-Si₃N₄(10-10).", "molecules": ["Cl₂, chlorine"], "series": [{"series": "A molecule breaks one of its bonds on a bare surface (the surface: bare β-Si₃N₄(10-10))", "what_changes": "the etchant", "here": "Cl₂"}, {"series": "A molecule breaks one of its bonds on a bare surface (the etchant: Cl₂)", "what_changes": "the surface and its site", "here": "bare β-Si₃N₄(10-10)"}], "method": {"slab": "The slab was cut from the bulk crystal, with six planes of Si. Its lowest layers are held at the bulk's places, and their cut bonds are capped with H. Its top was annealed with the learned potential PET-MAD-S 1.6, and r²SCAN+rVV10 then chose among several forms. For this record DFT relaxed all but the 48 held atoms of the slab's 96 (Si₃₆N₄₈H₁₂), in a periodic cell of 11.56 by 11.56 Å at 98° (1.32 nm²) that is 22.5 Å high. The cell's sides and the held atoms' places were set beforehand, with our DFT code, another plane-wave PAW code.", "dft": "Plane-wave PAW DFT in VASP 6.6.1, with a cutoff of 500 eV, the Γ point alone, Gaussian smearing of 0.01 eV and a dipole correction. Each gas is one molecule in a box, at the same cutoff. The PAW datasets are VASP's Cl_h, H_GW, N_GW_new and Si, whose projectors are applied in real space on slabs. Structures were converged on r²SCAN+rVV10's own forces, to 0.03 eV/Å unless a doubt says otherwise, by our optimiser, in which a learned potential only chooses the next point. Each energy is then a single point from a fresh start, with its total moment held at a whole number. Where a closed shell on a slab had orbitals that polarise easily, or a narrow gap, a start with opposed moments was tried too, and a triplet if that won, if the gap was narrow or, in r²SCAN+rVV10, if one atom had filled and empty levels close together. A molecule with a small gap was tried at other total moments. Other methods began from r²SCAN+rVV10's moments, and on a slab kept an open shell's total. The lowest state is given, and that search can miss a lower one. The values in HSE06-D3(BJ), rev-vdW-DF2 and RPBE are such single points on r²SCAN+rVV10's structures, and not those methods' own minima or saddles. RPBE has no dispersion term, so can put a state that dispersion binds, as it does a large adsorbed molecule, far too high. Short launches in RPBE start each run, seed its spins, and print the charges of r²SCAN+rVV10's orbitals, which they then hold still. Their energies and forces, of which VASP can warn, aren't used. HSE06's exact exchange is on VASP's coarser grid (PRECFOCK = Fast), which by an estimate puts about 1% of such cases off by 0.02 to 0.05 eV, or over 10% of a small value.", "search": "Paths were searched with the potential PET-MAD (PET-MAD-S 1.6, learned from r²SCAN without spin), with D3(BJ) added. From 4 choices of reacting atoms it relaxed 80 poses with the bonds half made, tried to climb from 16 of them to saddles, and drove the bonds from 10 other starts, and found 10 paths, repeats included. One of the lowest paths was then tried in DFT. A lower path, or another reaction altogether, may exist. Any barrier between the gas and the path's start wasn't searched for in DFT. Beside those counts, a second search from 38 new starts, with another learned potential, offered DFT no further path. The lowest product was sought from poses of the whole gas, and then by 206 relaxations in another learned potential, with the fragments set down at random sites or as in like cases' products. DFT relaxed 3 of the forms that those searches gave. The times that are listed leave out those searches' runs on the potentials.", "zero_point_terms": "They are harmonic, from the vibrations of 8 atoms at and around the reacting bonds, with all the others held. DFT's are from central differences of 0.03 Å, which soften the turning of an X–H, so that a free H₂'s or HF's reads up to about 200i cm⁻¹. "}, "known_errors": ["This sort of step hasn't been checked against measurements. Where 17 saddles from the same search were set against experiments, mostly for small molecules on silicon and metals, r²SCAN+rVV10's energy from the gas was off by 0.38 eV on average (70% of their mean size), and too low in 16. These checks, and any counts of repeated searches, are from calculations in our DFT code, another code. The quickest 26 of 28 steps that were searched afresh in both codes had the same sort of outcome, though in one a search found only a part of the path. Their r²SCAN+rVV10 barriers and other energies differed by a mean 0.018 eV (under 2%), and by at most 0.05 eV but for two reaction energies (0.13 and 0.28 eV), whose searches probably found different products. The other 2 weren't compared.", "In a random 44 steps with a whole barrier, a harder search from another seed moved that by a mean 0.04 eV (3%), and lowered no highest saddle by over 0.05 eV, but in two it found only a barrier 0.3 or 0.5 eV (5 or 48%) higher. Of eight with a partial or stray path, it lowered one by 1.05 eV (75% of those barriers' mean). Of 11 with no barrier, it gave a saddle in one. ", "Energies are electronic ones, extrapolated to no smearing, with no zero-point, thermal or entropy terms and no spin–orbit coupling. They hold for this slab and coverage, and the slab's size wasn't varied for this case."], "doubts": ["Some of these results are doubtful; see the notes after them."], "reacting_bonds": {"mechanism_searched": "One Cl–Cl bond parts. The halves were drawn towards open atoms of the surface, but are free to end anywhere, or to part further.", "site_and_mechanism": "with Cl drawn to Si and Cl to N", "bonds_to_break": ["Cl97–Cl98"], "pairs_that_the_search_drew_together": ["Si79–Cl97", "N67–Cl98"]}, "outcome": "No barrier was found along this path. DFT followed it downhill to the reacted state. It starts 0.27 eV below the reactants apart, with the gas's nearest atom 3.5 Å from one of the surface's. The lowest product found is 2 Cl (each on 1 Si), with the surface's N44–Si80 and N45–Si81 and N47–Si83 parted, which leaves two unpaired electrons on the surface.", "values": [{"quantity": "barrier from the path's start to its end", "definition": "No saddle was found, in r²SCAN+rVV10. The other methods didn't test that.", "eV": {"r²SCAN+rVV10": 0.0}}, {"quantity": "reaction energy", "definition": "The energy of the path's end less that of the reactants apart. It's negative where the step releases energy. The product is the minimum in which this path ends, and may not be the lowest.", "eV": {"r²SCAN+rVV10": -4.05, "HSE06-D3(BJ)": -4.07, "rev-vdW-DF2": -3.77, "RPBE": -3.11}, "agreement": "The slab's 3 methods with dispersion agree on the sign, and span 0.30 eV, or 7% of r²SCAN+rVV10's value. RPBE, without dispersion, has the same sign as r²SCAN+rVV10.", "zero_point_term_to_add_eV": {"r²SCAN+rVV10": 0.05}}, {"quantity": "reaction energy to the lowest product found", "definition": "The energy of the same bond's splitting, to the lowest product of a separate search over sites and conformers, which a learned potential proposed and DFT relaxed. No path to that product was calculated. This case's series take this value. In it Cl97 is bonded to Si81; Cl98 is bonded to Si82. The lowest product also has N45–Si81 parted, which its energy includes.", "eV": {"r²SCAN+rVV10": -6.88, "HSE06-D3(BJ)": -6.3, "rev-vdW-DF2": -6.4, "RPBE": -6.12}, "agreement": "The slab's 3 methods with dispersion agree on the sign, and span 0.58 eV, or 8% of r²SCAN+rVV10's value. RPBE, without dispersion, has the same sign as r²SCAN+rVV10."}], "states": {"about": "All of these are r²SCAN+rVV10's, unless a key names another method. An atom's number is its place in the cell, and a bonded neighbour is any atom within about 1.3 times the sum of the covalent radii, which at a saddle can be a mere contact. Energies count from the surface before the step, with any arriving gas far away. A slab's gap and edges are those of the whole thin slab at its k-points, surface states and underside included, so they aren't the material's own. Where a molecule has no bound empty level, its LUMO is a state of its box. The dipole is the whole cell's, and is positive where its positive end is on top. Bader's charges are from VASP's smooth valence density, in basins that critic2 found, and in tests lay up to 0.23 e from those of our DFT code (about 6% of Si's, and 10% of H's). ", "in_order": [{"state": "the surface before the step", "is": "a minimum", "bonded_neighbours_Å": {"N67": "Si79 1.65, Si80 1.69, Si49 1.80", "Si79": "N65 1.63, N69 1.65, N67 1.65"}, "bader_charges_e": {"N67": -2.3, "Si79": 2.99}, "gap_eV": {"r²SCAN+rVV10": 1.86, "HSE06-D3(BJ)": 2.73}, "band_edges_from_the_vacuum_eV": {"r²SCAN+rVV10": {"highest_filled": -5.13, "lowest_empty": -3.27}, "HSE06-D3(BJ)": {"highest_filled": -5.69, "lowest_empty": -2.96}}, "dipole_e_Å": -0.93}, {"state": "the arriving gas", "is": "a molecule of Cl₂", "lengths_Å": {"Cl97–Cl98": 1.99}, "bonded_neighbours_Å": {"Cl97": "Cl98 1.99", "Cl98": "Cl97 1.99"}, "bader_charges_e": {"Cl97": 0.0, "Cl98": 0.0}, "homo_lumo_gap_eV": {"r²SCAN+rVV10": 3.5, "HSE06-D3(BJ)": 4.8}}, {"state": "the path's start", "is": "no minimum, but the point from which DFT's free relaxation began, as the potential's search placed it", "energy_eV": -0.27, "lengths_Å": {"Cl97–Cl98": 1.99, "Si79–Cl97": 3.52, "N67–Cl98": 3.74}}, {"state": "the path's end", "is": "a minimum", "energy_eV": -4.05, "lengths_Å": {"Cl97–Cl98": 4.14, "Si79–Cl97": 2.03, "N67–Cl98": 3.16}, "bonded_neighbours_Å": {"N67": "Si80 1.66, Si49 1.75, Si79 1.76", "Si79": "N65 1.69, N69 1.71, N67 1.76, Cl97 2.03", "Cl97": "Si79 2.03", "Cl98": "N73 1.71"}, "bader_charges_e": {"N67": -2.3, "Si79": 3.07, "Cl97": -0.76, "Cl98": 0.08, "sum over the atoms from the gas": -0.68}, "gap_eV": {"r²SCAN+rVV10": 2.04, "HSE06-D3(BJ)": 2.92}, "dipole_e_Å": -0.88, "other_bonds_since_the_reactants": "N73–Cl98 formed, and N44–Si80 parted"}]}, "structures": {"about": "Positions in Å of the reacting groups and the atoms that hold them, with the vacuum along +z. The minima and saddles are r²SCAN+rVV10's. The slab is periodic in its plane, so two bonded atoms may be printed a cell apart.", "the path's start": "Si49 4.00 10.17 11.40; N65 0.35 8.12 12.02; N67 3.02 9.00 12.37; N69 0.87 10.88 12.36; N73 4.88 11.10 12.38; Si79 1.40 9.32 12.37; Si80 3.70 7.55 11.83; Cl97 1.29 8.60 15.82; Cl98 3.20 9.08 16.10", "the path's end": "Si49 3.92 10.03 11.29; N65 0.35 8.13 12.03; N67 3.00 8.98 12.36; N69 0.86 10.83 12.34; N73 4.85 11.08 12.29; Si79 1.33 9.26 12.82; Si80 3.57 7.43 12.21; Cl97 1.26 9.05 14.84; Cl98 4.81 10.99 13.99"}, "notes_on_the_results": {"doubts": ["This is the cleaved face, on which half of the threefold Si atoms have sunk towards a fourth N. It has states in the gap.", "By the path's end, N44–Si80 parted too. The search didn't ask for that, and the energies include it."]}, "run_times": ["search for the step's paths with the learned potential PET-MAD and D3(BJ) (98 atoms): 843 s on 16 vCPUs (AMD EPYC).", "starts for a second search with the learned potential PET-MAD and D3(BJ) (98 atoms): 329 s on 8 vCPUs (AMD EPYC).", "searches for saddles and their ends with a learned potential, and not DFT (98 atoms): 25 s on one shared H100.", "r²SCAN+rVV10 relaxation in VASP, with the learned potential PET-MAD choosing the steps, 5 runs (96 to 98 atoms): 213 to 587 s each on 32 vCPUs (AMD EPYC, Intel Xeon).", "r²SCAN+rVV10 single point in VASP, after a rough start in RPBE, 7 runs (96 to 98 atoms): 189 to 1,698 s each on 32 vCPUs (AMD EPYC, Intel Xeon).", "r²SCAN+rVV10 relaxation of a molecule in VASP, with the learned potential PET-MAD choosing the steps (2 atoms): 92 s on 8 vCPUs (AMD EPYC).", "r²SCAN+rVV10 single point of a molecule in VASP, after a rough start in RPBE (2 atoms): 130 s on 8 vCPUs (AMD EPYC).", "r²SCAN+rVV10 search for saddles and their ends in VASP, with the learned potential PET-MAD choosing the steps (98 atoms): 4,562 s on 32 vCPUs (AMD EPYC).", "rev-vdW-DF2 single point in VASP, after a rough start in RPBE, 3 runs (96 to 98 atoms): 106 to 258 s each on 16 vCPUs (AMD EPYC).", "RPBE single point in VASP, after a rough start in RPBE, 3 runs (96 to 98 atoms): 94 to 205 s each on 16 vCPUs (AMD EPYC, Intel Xeon).", "HSE06-D3(BJ) single point in VASP, after a rough start in RPBE, 3 runs (96 to 98 atoms): 237 to 677 s each on 32 vCPUs (AMD EPYC).", "rev-vdW-DF2 single point of a molecule in VASP, after a rough start in RPBE (2 atoms): 137 s on 8 vCPUs (AMD EPYC).", "RPBE single point of a molecule in VASP, after a rough start in RPBE (2 atoms): 50 s on 8 vCPUs (AMD EPYC).", "HSE06-D3(BJ) single point of a molecule in VASP, after a rough start in RPBE (2 atoms): 31 s on 8 vCPUs (AMD EPYC).", "r²SCAN+rVV10 force constants by finite differences in VASP, 2 runs (96 to 98 atoms): 1,169 to 2,190 s each on 32 vCPUs (AMD EPYC).", "r²SCAN+rVV10 force constants by finite differences in VASP (2 atoms): 271 s on 8 vCPUs (AMD EPYC)."]}